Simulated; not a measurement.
{"formula": "SnS2", "space_group": "P-3m1", "property": "point defect", "of": {"defect": "S vacancy"}, "method": {"name": "DD-RSH-CAM supercell at one k-point, with the atoms held where r²SCAN+rVV10 left them after a search in PBEsol, and corrected for its size", "program": "VASP 6.6.1, with our DFT code for the band gap and the permittivities, and pydefect 0.10.1 for the correction", "known_error": "Seven anion vacancies' levels were 0.2 eV from measured ones on average."}, "notes": ["Charges from +2 to 0 were calculated, in a supercell of 54 atoms whose images lie 11.0 Å apart. There, at one mean-value k-point, away from Γ, VASP relaxed eight defect structures with PBEsol, and then, with r²SCAN+rVV10, the best at each charge that the defect held. A relaxation stops, often at its first step in the second functional, once it is predicted to gain under 4 meV more in the first or 8 meV in the second, and that gain is counted. One that runs out of steps may have up to 50 meV left. The size correction (after Kumagai and Oba) uses a static permittivity of 5.6 to 17.0 by axis.", "VASP then ran DD-RSH-CAM on three of the defect's structures and on the perfect cell, with the atoms held. Those are the states that were stable in r²SCAN or might become so, and the hybrid hasn't tested any other charge. The valence-band top is the perfect cell's highest level, moved by r²SCAN's step from its k-point to the true top, and the gap of 2.7 eV is DD-RSH-CAM's by our DFT code. These values leave out spin–orbit coupling, which hardly changes the ground state's gap. DD-RSH-CAM's share of exact exchange falls from 100% at short range to 15% at long range, which is the inverse of the crystal's electronic permittivity, and is half way between at 0.4 Å.", "The remaining notes are on the crystal's structure and ground state.", "The gap in r²SCAN+rVV10 is typically 20 to 30% too narrow, by our tests."], "caution": "Some of these results are doubtful; see the notes after them.", "structure": {"cell": {"a": 3.661, "c": 5.965}, "sites": [["Sn", "1a", 0, 0, 0], ["S", "2d", "1/3", "2/3", 0.2455]], "relaxed_in": "r²SCAN+rVV10", "starting_structure": "a measured one from the Crystallography Open Database"}, "values": {"host_band_gap_eV": 2.69, "stable_charges": [2, 1, 0], "further_charges_may_be_stable": true, "transition_levels": [{"charges": "+2/+1", "above_valence_band_eV": 1.51, "below_conduction_band_eV": 1.18}, {"charges": "+1/0", "above_valence_band_eV": 1.54, "below_conduction_band_eV": 1.15}]}, "ground_state": {"method": "r²SCAN+rVV10", "program": "our DFT code", "energy_above_hull_meV_per_atom": 0, "magnetic_order": "none"}, "notes_on_the_results": {"notes": ["As the Fermi level rises through the gap, the defect's charge goes from +2 to +1, then 0. (+2/+1) lies 1.51 eV above the valence-band top and 1.18 eV below the conduction-band bottom. (+1/0) lies 1.54 eV above the valence-band top and 1.15 eV below the conduction-band bottom. No negative state was found to be stable in the gap.", "Counting from the valence-band top, the study from r²SCAN+rVV10's energies, in HSE06's gap of 2.3 eV, has (+2/+1) at 1.25 eV; (+1/0) at 1.35 eV. That puts (+2/+1) 1.07 eV and (+1/0) 0.97 eV below HSE06's conduction-band bottom.", "At a charge of +2, its 3 nearest Sn (at first 2.57 Å away) move about 0.25 Å outwards. At a charge of +1, with one unpaired electron and 68% of the atoms' spin on one Sn and two S, its 3 nearest Sn (at first 2.57 Å away) move by up to 0.3 Å outwards and 0.1 Å inwards. At a charge of 0, its 3 nearest Sn (at first 2.57 Å away) move by up to 0.3 Å outwards and 0.5 Å inwards.", "No run was made at a negative charge, since the search stops where PBEsol shows no level of the defect's own for more electrons, so such a state isn't ruled out.", "The study in r²SCAN has these doubts, which the hybrid hasn't tested. With the Fermi level at the valence-band top, Sn on S's site and a distant vacancy of Sn together cost 3.4 eV less, so there this vacancy may turn into such a pair.", "The charge +1 is stable by only 0.02 eV, which is within this method's error, so it may not be stable at all."]}, "run_times": {"this_property": ["Our DFT code, r²SCAN DFPT permittivity and Born charges with their ground state (3 atoms, 243 k-points, further k-points of its own for the field's response): 18 s on 4 vCPUs (AMD EPYC).", "Our DFT code, RPA@r²SCAN dielectric matrix at one q-point with its ground state (3 atoms, 9 k-points, 621 empty bands, 150 eV screening cutoff): 5 s on 4 vCPUs (AMD EPYC).", "Our DFT code, DD-RSH-CAM single point (3 atoms, 196 k-points): 13 s on 16 vCPUs (AMD EPYC).", "Our DFT code, DD-RSH-CAM's screened stand-in single point with band energies (3 atoms, 196 k-points, bands at 3 k-points): 21 s on 16 vCPUs (AMD EPYC).", "Our DFT code, r²SCAN single point, 2 runs (3 atoms): 3 s (196 k-points) and 4 s (700 k-points) on 4 vCPUs.", "Our DFT code, r²SCAN single point with band energies, 4 runs (3 atoms): from 3 s (196 k-points, bands at 32 k-points) to 7 s (288 k-points, bands at 4 k-points) on 4 vCPUs, summing to 18 s.", "Our DFT code, HSE06 single point with band energies (3 atoms, 196 k-points, bands at 3 k-points): 13 s on 16 vCPUs (AMD EPYC).", "Our DFT code, r²SCAN DFPT Γ-point phonons, permittivity and Born charges with their ground state (3 atoms, 243 k-points, further k-points of its own for the field's response): 20 s on 4 vCPUs (AMD EPYC).", "pydefect, finite-size charge corrections, 8 runs: 2 to 3 s each on 4 vCPUs, summing to 21 s.", "Its runs, timed or not, include those on the perfect crystal, and the semilocal search for the defect's structures."]}}